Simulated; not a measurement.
{"formula": "Cr2(CN2)3", "space_group": "R-3c", "property": "magnetocrystalline anisotropy and orbital moments", "method": {"name": "r²SCAN with spin–orbit coupling, in the projected form, by second variation, without the spins' canting", "program": "dft", "known_error": "On insulators with first-row d³ or high-spin d⁵ ions in our tests, it missed the measured anisotropy by up to 0.35 meV per magnetic atom. On eight of those in the DFT code, second variation missed by up to 0.13 meV, which was half of that crystal's measured value, and gave the wrong sign for one with a tiny anisotropy. r²SCAN has no unique form for spins that can tilt. On 60 random magnets with small cells, in the DFT code but with older PAW data and coarser k-meshes, the spin–orbit part in its multicollinear form, which we trust less, differed from the projected form's by a median of 21%, and had the other sign for 6."}, "notes": ["The anisotropy is for 0 K, and includes the dipolar energy. We haven't tested the orbital moments against measurements.", "The remaining notes are on the crystal's structure and ground state.", "r²SCAN can choose the wrong magnetic order, or give one to a crystal that really has none."], "caution": "Some of these results are doubtful; see the notes after them.", "structure": {"cell": {"a": 5.497, "c": 27.956}, "sites": [["Cr", "12c", 0, 0, 0.1653], ["C", "18e", 0.3166, 0, 0.25], ["N", "36f", 0.0018, 0.381, 0.5405]], "relaxed_in": "r²SCAN", "starting_structure": "a calculated one from the Materials Project"}, "values": {"anisotropy_constant_MJ_per_m3": -0.15, "anisotropy_energy_meV_per_magnetic_atom": -0.055, "easy_plane_at_right_angles_to": "c", "direction_is_clear_of_the_known_error": false, "field_that_turns_it_out_of_the_plane_T": 0.64, "spin_magnetisation_T": 0.57, "orbital_moments_μB": {"spins along c": {"Cr": -0.022}, "spins along a": {"Cr": -0.023}}}, "ground_state": {"method": "r²SCAN", "program": "dft", "energy_above_hull_meV_per_atom": 51, "magnetic_order": "ferromagnetic"}, "notes_on_the_results": {"notes": ["Spin–orbit coupling is added to the collinear state by second variation. In r²SCAN the spin moments within atomic spheres are Cr 2.47, C 0.03 μB. Without spin–orbit coupling, and on a rough k-mesh, the gap is about 1.9 eV.", "The spins come out lying in the plane at right angles to c. Along c they cost 0.055 meV per magnetic atom more, so K = −0.145 MJ/m³. In our tests on insulators semilocal functionals have missed by as much as this K, so which direction is easiest is in some doubt.", "In meV per magnetic atom, the energy along a less that along c is made of −0.0329 from spin–orbit coupling in second variation and −0.0223 from the dipolar fields between the atoms (without a sample's shape). Half the change in each element's spin–orbit energy is Cr −0.0297, C −0.0001, N −0.0033. That splits what two elements cause together equally between them, and would add up to the first part if second order were exact.", "Orbital moments are means over a site's atoms, projected on orthogonalised (Löwdin) atomic orbitals, in second variation, and positive where parallel to the atom's spin.", "As a magnet it has no easy axis, and so no magnetic hardness.", "The dipolar part is summed over the spin density of the run without spin–orbit coupling. It leaves out each atom's field on itself, taking an atom to be all the points that lie nearest to it. With touching spheres as the atoms, it would be −0.0208 meV per magnetic atom, in place of −0.0223.", "In its projected form, r²SCAN sees the spin density only along the direction that is being tested, so a tilt of the spins away from that direction has no exchange field. Symmetry lets the spins cant when they lie along some of these directions. The projected form leaves out the energy of that canting, which can exceed the whole anisotropy, and reverse its sign. Second variation in the multicollinear form, which includes canting but can also give an ion a false anisotropy, above all one of spin ½, would make the whole energy along a less that along c −0.052 meV per magnetic atom, in place of −0.055.", "The finest k-mesh has 392 points, with a smearing of 0.05 eV. The directions are compared by their free energies at that smearing. The PAW data and the cutoff, of 561 eV, are the defaults of the DFT code.", "The remaining notes are on the crystal's structure and ground state.", "Without a U, the gap in r²SCAN of a compound with moments on an open d shell can be several times too narrow."]}, "run_times": {"this_property": ["r²SCAN single point (22 atoms, 49 k-points, spin-polarised): 10 s on 4 vCPUs (Intel Xeon).", "NumPy and SciPy, dipolar sum over the spin density: 16 s on 4 vCPUs (Intel Xeon).", "r²SCAN single point with force-theorem magnetic anisotropy, continued from the converged state, 3 runs (22 atoms, 49 k-points, spin-polarised): from 28 s to 2.0 min (392-point k-mesh for the non-self-consistent bands) on 4 vCPUs (Intel Xeon), summing to 3.8 min.", "Together these used 17 vCPU-minutes."]}}